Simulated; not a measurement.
{"formula": "ScVO4", "space_group": "I4_1/a", "property": "refractive index and optical absorption", "method": {"name": "r²SCAN by independent particles, moved to HSE06's gap, without excitons, local fields, phonons or spin–orbit coupling", "program": "dft", "known_error": "In our tests on 54 crystals with direct gaps over 1.2 eV, it missed the refractive index measured below the gap by 3% on average, while Abbe numbers were about a quarter too high, and absorption near the edge was often only half the measured."}, "notes": ["The onsets share the error of HSE06's gap. In our tests on 25 oxides of early transition metals to which it gave 2 to 4 eV, HSE06 missed the measured gap, mostly an edge of absorption, by 0.4 eV on average, and was usually too wide.", "The remaining notes are on the crystal's structure and ground state.", "In our tests on thirteen oxides of pentavalent V, the gap in r²SCAN was from 13% narrower than the measured one to 30% wider, and more often wider."], "values": {"refractive_index_at_long_wavelengths": 2.32, "electronic_permittivity": 5.38, "refractive_index_at_589_nm": 2.41, "refractive_index_at_589_nm_by_polarisation": {"across c": 2.47, "along c": 2.27}, "birefringence_at_long_wavelengths": 0.177, "birefringence_at_589_nm": 0.201, "abbe_number": 21, "onset_of_direct_absorption_at_1_per_μm_eV": 4.02, "onset_above_band_gap_eV": 0.04, "onset_of_direct_absorption_at_10_per_μm_eV": 4.43, "direct_absorption_at_589_nm_per_μm": 0, "efficiency_of_an_ideal_solar_cell_0.5_μm_thick_by_direct_absorption_percent": 0.0}, "structure": {"origin_choice": 2, "cell": {"a": 4.851, "c": 10.622}, "sites": [["Sc", "4a", 0, 0.25, 0.125], ["V", "4b", 0, 0.25, 0.625], ["O", "16f", 0.1618, 0.0111, 0.2929]], "relaxed_in": "r²SCAN", "starting_structure": "a calculated one from the Open Quantum Materials Database"}, "ground_state": {"method": "r²SCAN", "program": "dft", "energy_above_hull_meV_per_atom": 24, "magnetic_order": "none"}, "notes_on_the_results": {"notes": ["Every transition is moved up by 1.21 eV, which makes the least direct gap 3.98 eV, as in HSE06. That is also its band gap.", "The transition across r²SCAN's least direct gap, at Γ, is forbidden or nearly so: its Kane energy 2|p|²/m is under 0.01 eV. The first transition at that point whose mean Kane energy is 1 eV or more lies 0.48 eV higher.", "Some polarisation reaches 1 per μm at 4.00 eV, and at 4.29 eV all of them do, a spread of 0.29 eV. By axis, it is first reached at 4.00 eV across c and 4.29 eV along c.", "Up to 11 eV, the mean ε₂, smoothed, has peaks of 6.2 at 5.5 eV and 9.7 at 8.0 eV.", "The remaining notes are on the crystal's structure and ground state.", "The crystal lies 24 meV per atom above another structure of this formula, a measured one (COD 4501809) in space group I4_1/amd."]}, "run_times": {"this_property": ["HSE06 single point with band energies (12 atoms, 75 k-points, bands at 1 k-point): 14 s on 16 vCPUs (AMD EPYC).", "r²SCAN single point with independent-particle optics, 2 runs (12 atoms, 128 k-points): 25 s (1 k-point for the optics, 38 empty bands) and 2.4 min (51 empty bands) on 4 vCPUs (Intel Xeon).", "Together these used 15 vCPU-minutes."]}}